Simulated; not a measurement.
{"formula": "SiSe", "space_group": "Cmc2_1", "property": "dielectric response", "method": {"name": "r²SCAN perturbation theory for the field, and r²SCAN+rVV10 finite displacements for the vibrations, at 0 K", "program": "dft", "known_error": "In our tests against measurements, in r²SCAN, electronic permittivities of main-group and closed-shell compounds were typically 4% too high (65 crystals), and static ones under 20 were 4% off (85, mostly measured at room temperature)."}, "notes": ["In our tests on crystals that have gaps under 1.5 eV and no Pb or Bi, the electronic permittivity was up to 40% off.", "The indices and the reflectance, at normal incidence, hold well below the gap and above the vibrations, and the polarisability is by Clausius and Mossotti's relation. A single permittivity is a mean over directions, and the single index and the reflectance follow from the mean electronic permittivity. The principal indices are listed lowest first, and the birefringence is their spread.", "Tensors have x along a and y in the plane of a and b, and a Born tensor is that of the atom at its site's listed position, with a row for each direction of the field.", "The listed frequencies are harmonic, at Γ and transverse, with each degenerate set given once. Stability away from Γ wasn't calculated.", "The static permittivity is for a cell that keeps its shape, so it leaves out any part from a piezoelectric strain."], "caution": "Some of these results are doubtful; see the notes after them.", "values": {"static_permittivity": 10.5, "electronic_permittivity": 7.65, "ionic_permittivity": 2.81, "refractive_index": 2.77, "principal_refractive_indices": [2.423, 2.884, 2.957], "birefringence": 0.534, "reflectance_below_the_gap": 0.22, "electronic_polarisability_Å3_per_formula_unit": 8.03, "static_permittivity_tensor": [[10.3, 0, 0], [0, 6.04, 0], [0, 0, 15.0]], "electronic_permittivity_tensor": [[8.32, 0, 0], [0, 5.87, 0], [0, 0, 8.75]], "born_charges_e": [{"site": "Si", "mean": 1.25, "tensor": [[2.31, 0, 0], [0, 0.68, -0.21], [0, -0.06, 0.76]]}, {"site": "Se", "mean": -1.25, "tensor": [[-2.31, 0, 0], [0, -0.68, 0.03], [0, -0.15, -0.76]]}], "infrared_active_frequencies_cm-1": [63, 72, 168, 363, 414, 515, 528], "permittivity_that_each_adds": [2.05, 0.01, 0.04, 0.66, 0.04, 0.0, 0.0], "other_optical_frequencies_cm-1": [124, 365], "highest_polar_longitudinal_frequency_cm-1": 528}, "structure": {"cell": {"a": 3.506, "b": 14.032, "c": 3.967}, "sites": [["Si", "4a", 0, 0.0457, 0], ["Se", "4a", 0, 0.3493, 0.4433]], "relaxed_in": "r²SCAN+rVV10", "starting_structure": "a calculated one from the Alexandria database"}, "ground_state": {"method": "r²SCAN+rVV10", "program": "dft", "energy_above_hull_meV_per_atom": 47, "magnetic_order": "none"}, "notes_on_the_results": {"notes": ["Light that passes straight through the layers has indices of 2.884 and 2.957, which differ by 0.073. The least direct gap is only 0.77 eV in r²SCAN, whose gaps are usually too narrow, so the electronic permittivity and the figures that follow from it may be too large. In our tests r²SCAN's ε∞ was 7% above measurement in GaAs, but 29% in Cu₂O, whose band edge has d states.", "For a field straight across the layers the static permittivity is 6.04. Of the 2.81 that the ions add to the mean permittivity, 2.05 comes from the vibration at 63 cm⁻¹ (kinetic energy 67% Si and 33% Se) and 0.66 from that at 363 cm⁻¹ (74% Si and 26% Se). The polar vibrations' mean frequency, weighted by what each adds and taken over inverse squares, is 73 cm⁻¹.", "The lowest optical vibration's kinetic energy is 67% Si and 33% Se, and the highest one's 99% Si.", "The remaining notes are on the crystal's structure and ground state.", "At its size, the gap in r²SCAN+rVV10 is typically 20 to 40% too narrow, by our tests, and can be under half the real one."]}, "run_times": {"this_property": ["r²SCAN+rVV10 finite-difference Γ-point phonons with their ground state (4 atoms, 450 k-points): 99 s on 16 vCPUs (Intel Xeon).", "r²SCAN DFPT permittivity and Born charges with their ground state (4 atoms, 450 k-points, 1,440-point k-mesh for the density and further k-points of its own for the field's response): 44 s on 4 vCPUs (AMD EPYC).", "Together these used 29 vCPU-minutes."]}}